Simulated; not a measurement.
{"formula": "UBr2Cl", "space_group": "Cmcm", "property": "effective masses", "method": {"name": "r²SCAN+rVV10 without spin–orbit coupling or phonons, as the bare bands' conductivity masses, averaged over each edge's carriers at 300 K", "program": "The DFT code and BoltzTraP2 26.3.1", "known_error": "We have no test on magnets or on f bands, whose masses depend strongly on the functional."}, "notes": ["The layers lie in the ac plane.", "A carrier's mass is the harmonic mean over directions.", "The distance to the next band is the least at one k-point, among the states within 0.1 eV of the edge.", "A density-of-states mass is that of one band with both spins which would hold as many carriers.", "The moments are held in their order, which a real crystal may have lost at 300 K. Another order, even of nearly the same energy, can halve or double a heavy mass.", "Values are capped at 50 mₑ. A heavier mass is only rough, and the interpolation's noise can make it far too light.", "In reality an actinide's 5f bands are much changed by spin–orbit coupling and by correlation, which are left out, so the figures for any edge that is made of them are only a rough guide.", "Coordinates of k are in the reciprocal axes of the conventional cell.", "The remaining notes are on the crystal's structure and ground state.", "A partly filled 5f shell has several states in r²SCAN, and a calculation can end in one that is up to 0.1 eV per atom above the lowest, with another gap and another ranking of the magnetic orders.", "The ground state's moments on uranium are the spins alone, without the orbital moments that spin–orbit coupling brings. The real moments on uranium, and their order, may be quite different, or they may vanish.", "r²SCAN puts the filled 5f levels of uranium too high and the empty ones too low, so the real gap may be much wider than r²SCAN's, as it was by 1.5 to 2 eV in our tests of three dioxides.", "With spin–orbit coupling a gap in r²SCAN+rVV10 is usually too narrow, so it needn't be nearer the real one than the gap without.", "r²SCAN+rVV10 can choose the wrong magnetic order, or give one to a crystal that really has none."], "caution": "Some of these results are doubtful; see the notes after them.", "structure": {"cell": {"a": 4.071, "b": 12.448, "c": 9.111}, "sites": [["U", "4c", 0, 0.24, 0.25], ["Br", "8f", 0, 0.14, 0.5634], ["Cl", "4c", 0, 0.5892, 0.25]], "relaxed_in": "r²SCAN+rVV10", "starting_structure": "a calculated one from the Open Quantum Materials Database"}, "values": {"electron_mass_mₑ": 0.63, "electron_masses_by_direction_mₑ": {"along a": 0.29, "along b": 1.3, "along c": 1.9}, "electron_mass_within_layers_mₑ": 0.5, "electron_density_of_states_mass_mₑ": 0.52, "effective_density_of_conduction_states_at_300_K_per_cm3": 9.5e+18, "conduction_bottom_at": "zone-boundary point k = (0, 1, 0)", "distance_to_the_next_conduction_band_of_its_spin_eV": 0.17, "distance_to_the_conduction_bottom_of_the_other_spin_eV": 0.72, "hole_mass_mₑ": 2.1, "hole_masses_by_direction_mₑ": {"along a": 0.73, "along c": 21, "along b": "over 50"}, "hole_mass_within_layers_mₑ": 1.4, "hole_density_of_states_mass_mₑ": 5.0, "effective_density_of_valence_states_at_300_K_per_cm3": 2.8e+20, "valence_top_at": "Γ", "distance_to_the_next_valence_band_of_its_spin_eV": 0.0, "distance_to_the_valence_top_of_the_other_spin_eV": 2.74}, "ground_state": {"method": "r²SCAN+rVV10", "program": "dft", "energy_above_hull_meV_per_atom": 10, "magnetic_order": "ferromagnetic", "kind_of_order_is_decided_in_this_method": false}, "notes_on_the_results": {"notes": ["The valence band comes within 0.02 eV of its top at the zone-boundary point k = (0, 1, 0) too.", "Holes, whose edge lies at Γ: 0.73 mₑ along a, 21.4 along c and 200 along b, with a harmonic mean of 2.10. Within the layers the mass runs from 0.73 mₑ along a to 21.4 along c, with a harmonic mean of 1.40. Their band comes within 0.02 eV of that edge at the zone-boundary point k = (0, 1, 0), where the gap counts as direct. Their density-of-states mass, that of one band with both spins which would hold as many carriers as all their valleys do, is 4.99 mₑ. At the edge's own wavevector, the next band of its spin lies 0.01 eV lower. Among the states within 0.1 eV of the edge, that vertical distance falls to zero. The other spin's edge lies about 2.74 eV lower.", "HSE06 puts a band edge in another valley, so the masses may differ from these.", "The gap of these bands, 0.61 eV, is well under HSE06's, 1.82, so a light band's mass is probably too light.", "The remaining notes are on the crystal's structure and ground state.", "The magnetic order is undecided, since the lowest states are too close to rank with confidence.", "The gap depends on the order: in r²SCAN+rVV10 and on the same k-points, another state, with opposed spins and no net moment, has a gap that is 0.16 eV wider."]}, "run_times": {"this_property": ["r²SCAN+rVV10 single point with band energies, 6 runs (8 atoms, 160 k-points, spin-polarised): from 25 s (bands at 52 k-points) to 46 s (bands at 320 k-points) on 16 vCPUs (AMD EPYC), summing to 3.3 min.", "BoltzTraP2, band interpolation and Boltzmann transport (8 atoms, 8 bands, 364 irreducible k-points): 18 s on 4 vCPUs (Intel Xeon).", "Together these used 55 vCPU-minutes."]}}